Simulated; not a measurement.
{"formula": "BaYCuTe3", "space_group": "Cmcm", "property": "point defect", "of": {"defect": "Fe on Cu's site"}, "method": {"name": "DD-RSH-CAM supercell at one k-point, with the atoms held where r²SCAN+rVV10 left them after a search in PBEsol, and corrected for its size", "program": "VASP 6.6.1, with our DFT code for the band gap and the permittivities, and pydefect 0.10.1 for the correction", "known_error": "Only four levels of V to Ni in semiconductors were checked, which were 0.5 eV from measured ones on average and up to 1.2."}, "notes": ["Charges from +3 to −1 were calculated, in a supercell of 48 atoms whose images lie 9.9 Å apart. There, at one mean-value k-point, away from Γ, VASP relaxed 27 defect structures with PBEsol, and then, with r²SCAN+rVV10, the best at each charge that the defect held. A relaxation stops, often at its first step in the second functional, once it is predicted to gain under 4 meV more in the first or 8 meV in the second, and that gain is counted. One that runs out of steps may have up to 50 meV left. The size correction (after Kumagai and Oba) uses a static permittivity of 13.5 to 17.6 by axis.", "Where Fe has a partly filled d or f shell, its levels are less sure, since its structures and spins come from semilocal functionals, and a hybrid too can misplace such a shell.", "Only the nearest neighbours are listed, so longer bonds may be left out.", "The remaining notes are on the crystal's structure and ground state.", "r²SCAN+rVV10 puts Cu's and Ag's filled d levels too high, so such a compound's gap is typically 0.6 to 1.1 eV too narrow, and can close.", "With spin–orbit coupling a gap in r²SCAN+rVV10 is usually too narrow, so it needn't be nearer the real one than the gap without."], "caution": "Some of these results are doubtful; see the notes after them.", "values": {"host_band_gap_eV": 1.36, "stable_charges": [1, 0], "further_charges_may_be_stable": true, "transition_levels": [{"charges": "+1/0", "above_valence_band_eV": null, "below_conduction_band_eV": null}]}, "structure": {"cell": {"a": 4.41, "b": 14.79, "c": 11.355}, "sites": [["Ba", "4c", 0, 0.2507, 0.25], ["Y", "4a", 0, 0, 0], ["Cu", "4c", 0, 0.5334, 0.25], ["Te", "4c", 0, 0.9306, 0.25], ["Te", "8f", 0, 0.3625, 0.5613]], "relaxed_in": "r²SCAN+rVV10", "starting_structure": "a measured one from the Crystallography Open Database"}, "ground_state": {"method": "r²SCAN+rVV10", "program": "our DFT code", "energy_above_hull_meV_per_atom": 0, "magnetic_order": "none"}, "notes_on_the_results": {"notes": ["VASP then ran DD-RSH-CAM on four of the defect's structures and on the perfect cell, with the atoms held. Those are the states that were stable in r²SCAN or might become so, with any other spin that lay lowest in PBEsol but that neither of the two could hold, and the hybrid hasn't tested any other charge. The valence-band top is the perfect cell's highest level, moved by r²SCAN's step from its k-point to the true top, and the gap of 1.4 eV is DD-RSH-CAM's by our DFT code. These values leave out spin–orbit coupling, which narrows the ground state's gap by 0.19 eV. DD-RSH-CAM's share of exact exchange falls from 100% at short range to 12% at long range, which is the inverse of the crystal's electronic permittivity, and is half way between at 0.4 Å. In our tests DD-RSH-CAM gives Cu₂O its measured gap, but makes those of CuCl, CuBr and CuI 0.5 to 0.8 eV too wide.", "As the Fermi level rises through the gap, the defect's charge goes from +1 to 0. (+1/0) isn't settled: at a charge of 0, a further electron may well be held like the one before it, but this method can't show by how much. It isn't known whether the defect can turn negative.", "Counting from the valence-band top, the study from r²SCAN+rVV10's energies, in HSE06's gap of 1.2 eV, has (+1/0) at 0.58 eV. That puts (+1/0) 0.58 eV below HSE06's conduction-band bottom.", "At a charge of +1, with four unpaired electrons and 98% of the atoms' spin on one Fe, it has 4 Te at 2.66 Å, where Cu had 4 Te at 2.64 to 2.68 Å.", "In DD-RSH-CAM some of the charge is in a band at a charge of +3, so that state is left out.", "These further numbers aren't settled. By DD-RSH-CAM's own states, at +3, +2, +1 and 0, (+1/0) lies 0.63 eV inside the conduction band."]}, "run_times": {"this_property": ["Our DFT code, r²SCAN DFPT permittivity and Born charges with their ground state (12 atoms, 80 k-points, 605-point k-mesh for the density and further k-points of its own for the field's response): 2.6 min on 16 vCPUs (AMD EPYC).", "Our DFT code, RPA@r²SCAN dielectric matrix at one q-point with its ground state (12 atoms, 3 k-points, 1,545 empty bands, 150 eV screening cutoff): 56 s on 16 vCPUs (AMD EPYC).", "Our DFT code, DD-RSH-CAM single point (12 atoms, 48 k-points): 2.6 min on 16 vCPUs (AMD EPYC).", "Our DFT code, DD-RSH-CAM's screened stand-in single point with band energies (12 atoms, 48 k-points, bands at 1 k-point): 4.0 min on 16 vCPUs (AMD EPYC).", "Our DFT code, r²SCAN single point, 2 runs (12 atoms): 10 s (24 k-points) and 18 s (120 k-points) on 4 vCPUs (AMD EPYC).", "Our DFT code, r²SCAN single point with band energies (12 atoms, 80 k-points, bands at 82 k-points): 15 s on 16 vCPUs (AMD EPYC).", "Our DFT code, r²SCAN single point with band energies (12 atoms, 80 k-points, bands at 17 k-points): 11 s on 4 vCPUs (AMD EPYC).", "Our DFT code, HSE06 single point with band energies (12 atoms, 48 k-points, bands at 1 k-point): 3.0 min on 16 vCPUs (AMD EPYC).", "Our DFT code, HSE06 single point (12 atoms, 48 k-points): 2.6 min on 16 vCPUs (AMD EPYC).", "Our DFT code, r²SCAN single point with band energies (12 atoms, 81 k-points, bands at 4 k-points): 20 s on 4 vCPUs (AMD EPYC).", "Our DFT code, r²SCAN DFPT Γ-point phonons, permittivity and Born charges with their ground state (12 atoms, 80 k-points, 605-point k-mesh for the density and further k-points of its own for the field's response): 2.7 min on 16 vCPUs (AMD EPYC).", "pydefect, finite-size charge corrections, 30 runs: 2 to 5 s each on 4 vCPUs (AMD EPYC), summing to 85 s.", "Its runs, timed or not, include those on the perfect crystal, and the semilocal search for the defect's structures."]}}